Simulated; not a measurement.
{"step": "Si• + HF → Si–F + H", "site": "a dangling bond on Si, backed by two Si and one O", "place": "0.4 Å into the Si from interface 1, the upper (001) face of Si under HfO₂", "stack": "HfO₂ on Si(001)", "series": ["a molecule that passivates one dangling bond and frees an H atom (at H113, a dangling bond on Si, backed by two Si and one O) in a stack of HfO₂ on Si(001), by the molecule", "the step X• + HF → X–F + H (X is the site's own atom), at the dangling bonds in a stack of HfO₂ on Si(001)"], "model": "The clean cell has 237 atoms and is 10.9 × 10.9 Å in the plane. It repeats 17 Å of Si and 14 Å of amorphous HfO₂, with no vacuum. The cell is a periodic stack of 17 Å of Si(001), at its own r²SCAN lattice in the plane, and 14 Å of amorphous HfO₂, of about 10.0 g/cm³. The channel's two faces have 24 Si–O and 4 Si–H bonds, and 2 Si–Si between their own atoms. The film has just enough oxygen to close every shell. The learned potentials NEP89 and PET-MAD melted the film and cooled it over about 160 ps, with restraints that kept the faces' chosen bonds, the layers and a small dipole, and kept it from crystallising. It was chosen from several such quenches for a clean gap and a weak field in the channel, in r²SCAN. r²SCAN made and undid 24 defects in it, to let it settle, and relaxed its atoms and its period. A real interface has many local structures, and this is only one model.", "method": "Plane-wave PAW DFT in our DFT code, with waves that fade out about a cutoff of 510 eV and end at 561, the one k-point (¼, ¼, ¼) and 0.01 eV of Gaussian smearing. A model of springs sketched routes for this step, with its possible partners and the sides from which they meet. A learned potential followed those, and proposed 3 routes. The meta-GGA r²SCAN took a single point at each one's top, and relaxed the ends of each, with all atoms free in a fixed lattice. It ran a climbing-image nudged elastic band of five inner images on 1 of them. The screened hybrid HSE06 then relaxed that route's ends and band again. The values in the double range-separated hybrid HISS and the long-range corrected hybrid LC-ωPBE are single points on HSE06's structures. The values in r²SCAN+rVV10 and the GGA RPBE are single points on r²SCAN's structures. The periodic images of each stage's fitted dipole are removed by this study's own model of layered dielectrics. Every functional's start, top and end were solved with a search for lower electronic states. This is one step at one site of one model, and another mechanism can be lower. The energies have no vibrations, tunnelling or temperature.", "known_errors": "Against 10 measured activation energies of H₂'s reaction with dangling bonds and of the H's loss, with zero-point terms, HSE06 was 0.35 eV off on average (16% of their size). That missed our marks, but beat predicting no change between like cases. The others' mean misses were: HISS 0.36 eV (17%), r²SCAN 0.39 eV (18%). At the Si and Ge of a channel, its barriers counted from H₂ in the gas were on average 0.33 eV too low (21%), and its energies to free an H atom 0.48 eV too high (18%). Some of the measured barriers count from H₂ dissolved in the oxide, which could move that first error by 0.1 eV (6%) either way. Those are all in Si, SiGe, SiC or SiO₂, and no other material's, passivant's or step's energy was checked. In 162 cases drawn at random, a wider search from another seed found a top over 0.1 eV lower in r²SCAN for 11, by up to 1.05 eV (65% of its barrier). In 124 cases, VASP's r²SCAN barrier on the same structures differed by 0.01 eV on average (0.9%). A site alone was relaxed once from the clean stack's structure, with no search for lower forms. ", "notes": ["In HSE06 and r²SCAN the H that is given off ends bonded to Si89, and not as a free atom.", "In HSE06 and r²SCAN the program warned that an end may lie above its minimum, which would make the barrier from it too low.", "In HSE06 the path passes a well of at least 0.30 eV, so it is more than one step, and only one of its tops was climbed.", "In HSE06 the path dips at least 0.30 eV under its start on that side of the top, so the barrier from that dip is higher.", "In r²SCAN the path passes a well of at least 0.21 eV, so it is more than one step, and only one of its tops was climbed.", "In r²SCAN another route's start, with the reactants placed otherwise, lies 0.32 eV under this one's, so the barrier from there is that much higher."], "conventions": "The reaction energy is the end's less the start's. Each is this route's own local minimum, with the reactants or the products side by side, and their lowest form can lie well under it. Atoms keep their numbers in the clean stack, but for added ones and the site's own H, which follow those, and z runs across the layers. Each near atom is given in one periodic image, so a bond may cross the cell's edge. An IAO charge is an atom's charge in our DFT code's intrinsic atomic orbitals.", "bonds_in_HSE06": {"broken": ["Si84–Si89", "F238–H239"], "formed": ["Si89–H239", "Si102–F238"]}, "barrier_eV": {"HSE06": 0.24, "HISS": 0.23, "LC-ωPBE": 0.25, "r²SCAN": 0.24, "r²SCAN+rVV10": 0.23, "RPBE": 0.23}, "reverse_barrier_eV": {"HSE06": 1.24, "HISS": 1.26, "LC-ωPBE": 1.23, "r²SCAN": 1.34, "r²SCAN+rVV10": 1.31, "RPBE": 1.28}, "reaction_energy_eV": {"HSE06": -1.0, "HISS": -1.03, "LC-ωPBE": -0.99, "r²SCAN": -1.11, "r²SCAN+rVV10": -1.08, "RPBE": -1.04}, "eV over the neutral dangling bond alone and HF in the gas": {"start": {"HSE06": 0.14, "HISS": 0.11, "LC-ωPBE": 0.1, "r²SCAN": -0.06, "r²SCAN+rVV10": -0.23, "RPBE": 0.5}, "top": {"HSE06": 0.38, "HISS": 0.35, "LC-ωPBE": 0.35, "r²SCAN": 0.18, "r²SCAN+rVV10": 0.0, "RPBE": 0.73}, "end": {"HSE06": -0.86, "HISS": -0.91, "LC-ωPBE": -0.88, "r²SCAN": -1.16, "r²SCAN+rVV10": -1.31, "RPBE": -0.54}}, "eV over the neutral passivated site alone and a free H atom": {"start": {"HSE06": 0.28, "HISS": 0.39, "LC-ωPBE": 0.44, "r²SCAN": 0.18, "r²SCAN+rVV10": 0.09, "RPBE": 0.33}, "top": {"HSE06": 0.52, "HISS": 0.62, "LC-ωPBE": 0.69, "r²SCAN": 0.42, "r²SCAN+rVV10": 0.33, "RPBE": 0.56}, "end": {"HSE06": -0.71, "HISS": -0.64, "LC-ωPBE": -0.55, "r²SCAN": -0.92, "r²SCAN+rVV10": -0.99, "RPBE": -0.72}}, "reaction_energy_between_the_separated_parts_eV": {"HSE06": -0.15, "HISS": -0.27, "LC-ωPBE": -0.33, "r²SCAN": -0.24, "r²SCAN+rVV10": -0.32, "RPBE": 0.18}, "agreement_of_the_functionals": {"spread_of_the_barrier": "0.02 eV, or 8% of HSE06's barrier", "all_give_the_reaction_energy_one_sign": true}, "paths": {"HSE06": {"distance_along_it_angstrom": [0.0, 1.87, 3.89, 6.22, 6.52, 8.37, 10.82], "uncorrected_energy_eV": [0.0, -0.3, 0.24, -0.71, -0.7, -0.84, -0.99], "lengths_angstrom": {"Si84–Si89": [2.35, 2.35, 2.35, 2.34, 2.35, 2.35, 2.67], "Si89–H239": [3.83, 5.24, 5.09, 4.63, 4.63, 3.88, 1.55], "Si102–F238": [2.78, 3.09, 2.85, 2.92, 2.9, 1.63, 1.6], "F238–H239": [0.98, 0.98, 0.94, 2.23, 2.23, 2.24, 2.92]}}, "r²SCAN": {"distance_along_it_angstrom": [0.0, 1.23, 3.22, 4.54, 6.33, 8.42, 10.36], "uncorrected_energy_eV": [0.0, 0.24, -0.44, -0.9, -0.93, -0.72, -1.1], "lengths_angstrom": {"Si84–Si89": [2.36, 2.36, 2.35, 2.35, 2.35, 2.35, 2.66], "Si89–H239": [3.85, 3.4, 4.78, 4.79, 4.5, 3.39, 1.55], "Si102–F238": [2.79, 2.85, 2.92, 2.88, 2.58, 1.61, 1.61], "F238–H239": [0.98, 0.93, 1.47, 2.12, 2.28, 2.26, 2.92]}}}, "hydrogen's_vibrations_in_r²SCAN": {"moving_atoms_with_all_others_held": ["H239"], "harmonic_modes_per_cm": {"start": [704, 1143, 2680], "top": ["363i", 362, 3703], "end": [481, 640, 1758]}, "zero_point_energy_to_add_eV": {"barrier": {"H": -0.029, "D": -0.02}, "reverse_barrier": {"H": 0.074, "D": 0.052}, "reaction_energy": {"H": -0.102, "D": -0.072}}}, "rates": {"about": "Estimates as (kT/h) exp(−barrier/kT), with any zero-point term above, and with no entropy or tunnelling. They are for atoms that already lie as at that end, so the supply of a reactant isn't in them. A barrier under 0.15 eV has none, nor has a path with no top between its ends, or an end that is held or that lies over a dip. The isotope ratio is from the harmonic partition functions of the modes above. An error of 0.1 eV is a factor of 18 at 125 °C, and of 6 at 400 °C.", "forward at 125 °C": {"log10_per_second": {"r²SCAN": 10.2, "r²SCAN+rVV10": 10.4, "RPBE": 10.4}, "spread_in_decades": 0.2, "rate_over_that_with_D_for_every_moving_H": 1.2}, "forward at 400 °C": {"log10_per_second": {"r²SCAN": 11.6, "r²SCAN+rVV10": 11.6, "RPBE": 11.6}, "spread_in_decades": 0.0, "rate_over_that_with_D_for_every_moving_H": 1.2}, "reverse at 125 °C": {"log10_per_second": {"HSE06": -3.7, "HISS": -4.0, "LC-ωPBE": -3.6, "r²SCAN": -5.0, "r²SCAN+rVV10": -4.6, "RPBE": -4.2}, "spread_in_decades": 1.4, "rate_over_that_with_D_for_every_moving_H": 0.6}, "reverse at 400 °C": {"log10_per_second": {"HSE06": 3.3, "HISS": 3.2, "LC-ωPBE": 3.4, "r²SCAN": 2.6, "r²SCAN+rVV10": 2.8, "RPBE": 3.0}, "spread_in_decades": 0.8, "rate_over_that_with_D_for_every_moving_H": 0.8}}, "electrons_in_HSE06": {"gap of Si, eV": 1.13, "start": {"iao_charges": {"F238": -0.5, "H239": 0.43, "Si102": 0.55}, "hirshfeld_spins": {"Si102": 0.55}, "localised orbitals over the valence edge of Si": [{"eV": 0.08, "spin": "up", "filling": 1.0, "largest_shares": {"Si102": 0.4, "Si94": 0.08, "Si93": 0.07}}]}, "top": {"iao_charges": {"F238": -0.41, "H239": 0.45, "Si102": 0.52}, "hirshfeld_spins": {"Si102": 0.53}, "localised orbitals over the valence edge of Si": [{"eV": 0.08, "spin": "up", "filling": 1.0, "largest_shares": {"Si102": 0.39, "Si94": 0.07, "Si93": 0.07}}]}, "end": {"iao_charges": {"F238": -0.53, "H239": -0.08, "Si102": 1.12}, "hirshfeld_spins": {"Si84": 0.28, "H239": 0.12, "Si89": 0.1, "Si99": 0.07}, "localised orbitals over the valence edge of Si": [{"eV": 0.78, "spin": "down", "filling": 0.0, "largest_shares": {"Si84": 0.24, "H239": 0.12, "Si89": 0.08, "Si99": 0.07}}]}}, "ends_in_HSE06": {"start": [{"atom": "F238", "bonds_angstrom": {"H239": 0.976}}, {"atom": "H239", "bonds_angstrom": {"F238": 0.976}}, {"atom": "Si102", "bonds_angstrom": {"O107": 1.667, "Si94": 2.356, "Si93": 2.362}, "bond_angles_degrees": [107.0, 109.7, 114.1]}], "end": [{"atom": "F238", "bonds_angstrom": {"Si102": 1.603}}, {"atom": "H239", "bonds_angstrom": {"Si89": 1.55}}, {"atom": "Si102", "bonds_angstrom": {"F238": 1.603, "O107": 1.651, "Si93": 2.338, "Si94": 2.352}, "bond_angles_degrees": [105.0, 107.4, 108.6, 110.3, 110.7, 114.6]}]}, "near_atoms_in_HSE06_angstrom": {"start": {"H239": [1.73, 0.6, 0.19], "F238": [0.84, 0.22, 0.13], "Si93": [-0.97, -0.53, -1.95], "O114": [-1.87, 1.26, 0.97], "Si102": [0.09, -2.3, -0.79], "Si103": [-2.42, 0.67, -0.46], "Hf163": [-0.71, 0.45, 2.9], "O195": [1.08, 1.66, 2.39], "O115": [-0.55, 3.14, -0.21], "O177": [-1.57, -1.49, 2.51], "O199": [0.98, -0.72, 3.16], "Si88": [0.42, 0.82, -3.36], "O110": [3.14, 0.91, 0.58], "Hf146": [2.57, 0.33, 2.46], "O107": [-0.95, -3.49, -0.27], "Si96": [1.91, 2.25, -2.2], "Si99": [3.69, 1.36, -0.91], "O227": [3.02, -1.67, 2.23], "O139": [0.54, -3.61, 2.34], "Si94": [1.68, -3.23, -2.27], "Si85": [-2.29, -1.84, -3.43], "Si98": [-4.64, -1.58, -0.68], "Si81": [3.19, -1.81, -3.39], "Si101": [-2.04, -4.59, -0.84], "Si89": [4.65, -0.45, -2.06], "O108": [3.05, -4.12, 0.46], "Hf141": [4.33, -3.12, 1.91], "O109": [-5.23, -2.22, 0.7], "Si84": [-4.92, 0.88, -3.48]}, "top, those over 0.1 Å from the start": {"H239": [0.0, 0.0, 0.0], "F238": [0.48, -0.11, 0.81], "Si102": [0.11, -2.33, -0.95], "O199": [1.04, -0.67, 3.27], "O110": [3.37, 0.92, 0.67]}, "end, those over 0.1 Å from the start": {"H239": [3.53, -1.25, -0.72], "F238": [0.82, -1.5, 0.35], "Si93": [-1.0, -0.46, -2.01], "Si102": [0.1, -2.2, -0.9], "O110": [3.36, 1.05, 0.72], "O107": [-0.9, -3.37, -0.31], "Si99": [3.68, 1.44, -0.81], "Si89": [4.44, -0.59, -1.79], "O109": [-5.09, -2.22, 0.79]}}, "run_times": ["r²SCAN relaxation in our DFT code (237 atoms): 120 s on 16 vCPUs (AMD EPYC).", "r²SCAN single point with a search for lower states in our DFT code, 5 runs (236 to 238 atoms): 243 to 561 s each on 16 vCPUs (AMD EPYC, Intel Xeon).", "sketches of the reaction's routes from a model of springs: 4 s on 2 vCPUs (AMD EPYC).", "searches for saddles and their ends with a learned potential, and not DFT (238 atoms): 121 s on one shared H100.", "r²SCAN single point in our DFT code, 3 runs (238 atoms): 193 to 257 s each on 16 vCPUs (AMD EPYC 9755, Intel Xeon 6975P-C).", "r²SCAN relaxation of a reaction's end in our DFT code, 8 runs (236 to 238 atoms): 165 to 881 s each on 16 vCPUs (AMD EPYC, Intel Xeon).", "r²SCAN elastic band in our DFT code (238 atoms): 4,182 s on 32 vCPUs (AMD EPYC).", "r²SCAN single point with a search for lower states in our DFT code (237 atoms): 17 s on one H100.", "HSE06 relaxation in our DFT code (237 atoms): 712 s on 16 vCPUs (AMD EPYC).", "HSE06 single point with a search for lower states in our DFT code, 4 runs (237 to 238 atoms): 1,194 to 1,840 s each on 32 vCPUs (AMD EPYC, AMD EPYC 9755, Intel Xeon).", "HSE06 relaxation of a reaction's end in our DFT code, 2 runs (238 atoms): 26 to 35 s each on one H100.", "HSE06 elastic band in our DFT code (238 atoms): 740 s on one H100.", "HSE06 relaxation of a reaction's end in our DFT code (236 atoms): 29 s on one H200.", "HSE06 single point with a search for lower states in our DFT code (236 atoms): 47 s on one H200.", "HSE06 relaxation of a reaction's end in our DFT code (237 atoms): 1,029 s on 16 vCPUs (Intel Xeon).", "HSE06 single point with a search for lower states in our DFT code (237 atoms): 64 s on one H100.", "HISS single point with a search for lower states in our DFT code, 4 runs (237 to 238 atoms): 1,365 to 2,741 s each on 32 vCPUs (AMD EPYC, Intel Xeon).", "HISS single point with a search for lower states in our DFT code (236 atoms): 64 s on one H200.", "HISS single point with a search for lower states in our DFT code (237 atoms): 85 s on one H100.", "RPBE single point with a search for lower states in our DFT code, 5 runs (236 to 238 atoms): 197 to 342 s each on 16 vCPUs (AMD EPYC, Intel Xeon).", "RPBE single point with a search for lower states in our DFT code (237 atoms): 12 s on one H100.", "r²SCAN+rVV10 single point with a search for lower states in our DFT code, 5 runs (236 to 238 atoms): 256 to 531 s each on 16 vCPUs (AMD EPYC, Intel Xeon).", "r²SCAN+rVV10 single point with a search for lower states in our DFT code (237 atoms): 13 s on one H100.", "LC-ωPBE single point with a search for lower states in our DFT code, 4 runs (237 to 238 atoms): 3,556 to 6,575 s each on 32 vCPUs (AMD EPYC, Intel Xeon).", "LC-ωPBE single point with a search for lower states in our DFT code, 2 runs (236 to 237 atoms): 120 to 148 s each on one H200.", "r²SCAN displacements of hydrogen in our DFT code, 3 runs (238 atoms): 589 to 693 s each on 16 vCPUs (AMD EPYC, Intel Xeon)."]}